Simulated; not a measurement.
{"formula": "Zr3Zn2", "space_group": "P4_2/mnm", "property": "orbital make-up of the electronic states", "method": {"name": "r²SCAN, with Löwdin's projections of the states", "program": "our DFT code", "known_error": "In our tests on 61 crystals, our DFT code and VASP agreed within 0.05 eV on a centre and 1 point on a share nine times in ten, but another choice of orbitals often changes a share by 10 to 60% of itself, and typically moves a centre by 0.1 eV, or by 0.3 for an early metal's d and 0.7 for a metal's p."}, "notes": ["Our DFT code projects the states on free atoms' orbitals, made orthogonal by Löwdin's method, and our own script averages over energy, so counts and shares are approximate.", "A shell's centre is the mean energy of the middle 80% of its filled states, over all its element's atoms, and its marks are the means around their 10% and 90% points. Its count includes its share of the bonds, so a formally empty shell has one too.", "In our tests against measurement (in arXiv:1505.05245 and arXiv:2007.11150), r²SCAN put the d states of Zn and Cd 1.6 to 3.2 eV too high.", "Energies are from the Fermi level, and states are counted down to −17 eV. A shell may have gaps between its marks, so its centre is a mean and needn't be a level. Weight in a distant band can pull a mark far out, and the centre too.", "Densities of states are of both spins, and are converged to about 5%, except beside narrow peaks and in dips. Those at the Fermi level are averaged over about 0.1 eV, so beside a steep edge they take in its tail.", "The rest of the states lies in shells that aren't named, such as most elements' outer s, or in no orbital, as between the atoms. Most metals' empty p shells aren't projected on, so their neighbours' counts and shares take in part of that weight."], "caution": "The crystal's structure or ground state is in some doubt; see the notes after the results.", "structure": {"cell": {"a": 7.567, "c": 6.846}, "sites": [["Zr", "4d", 0, 0.5, 0.25], ["Zr", "4f", 0.1484, 0.1484, 0], ["Zr", "4g", 0.2946, 0.7054, 0], ["Zn", "8j", 0.379, 0.379, 0.1946]], "relaxed_in": "r²SCAN", "starting_structure": "a calculated one from the Materials Project"}, "values": {"filled_shells": {"Zr 4d": {"electrons_per_atom": 3.3, "centre_eV": -1.24, "lower_mark_eV": -4.0, "upper_mark_eV": -0.2}, "Zn 3d": {"electrons_per_atom": 9.9, "centre_eV": -7.09, "lower_mark_eV": -7.4, "upper_mark_eV": -6.8}}, "states_at_the_fermi_level_per_eV_per_atom": 0.99, "mean_states_per_eV_per_atom_in_ranges_from_the_fermi_level": {"−1.5 to 0 eV": 1.1, "−0.3 to 0 eV": 1.34, "0 to 0.3 eV": 0.9, "0 to 1.5 eV": 0.71}, "shares_at_the_fermi_level_percent": {"Zr 4d": 80, "Zn 3d": 1, "the rest": 19}, "states_at_the_fermi_level_per_eV_per_atom_of_its_element": {"Zr 4d": 1.32, "Zn 3d": 0.029}}, "ground_state": {"method": "r²SCAN", "program": "our DFT code", "energy_above_hull_meV_per_atom": 31, "magnetic_order": "ferromagnetic", "kind_of_order_is_decided_in_this_method": false}, "notes_on_the_results": {"notes": ["Within 1.5 eV of the Fermi level the density of states, per eV and atom and averaged over about 0.1 eV, is highest (1.47) at −0.20 eV. It stays above half of that from −1.28 to +0.83 eV. Within 1.5 eV of the Fermi level it is lowest (0.43) at the upper end of that range.", "The remaining notes are on the crystal's structure and ground state.", "Another structure of this formula, one from Alexandria in space group P4/mmm, lies 17 meV per atom below the crystal.", "The magnetic order is undecided, since the lowest states are too close to rank with confidence. DFT often gives a metal weak moments that the real one lacks, so this one's may not be real."]}, "run_times": {"this_property": ["Our DFT code, r²SCAN single point with density of states (20 atoms, 5×5×5 k-mesh, 810-point k-mesh for the density of states, spin-polarised): 2.6 min on 16 vCPUs (Intel Xeon)."]}}